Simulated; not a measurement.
{"series": "Loss of an alkene from OiPr in MMe3(OiPr), in the gas", "what_changes": "the central atom, M", "about": "These values are gathered from the members' own records, and the series may have further members that aren't given here. A pair of members is compared in the methods that have both. The methods disagree on it if two put it in opposite orders, each by more than any stated margin, and it's otherwise too close to tell if one is within that margin. Signs are counted likewise. A percentage is null where the mean size is within the margin. Agreement between methods doesn't show that they're right.", "quantities": [{"quantity": "the reaction's enthalpy at 298 K, in kJ/mol", "methods_and_checks": ["Single points, in Gaussian bases, on PBE0-D3(BJ) structures, with shared vibrational and spin–orbit terms. CCSD(T) is in a triple-zeta basis, with MP2's correction to quadruple zeta. A member may never have been made. The check that follows covers only the members that are marked as within it. On 16 measured enthalpies of reductive elimination (of H2, CH4, SiH4 or a halogen, mostly from groups 13 and 14), ωB97M-V is off by a mean of 11 kJ/mol (3.7%), and passes the marks that were set beforehand."], "members": [{"member": "SiMe3(OiPr)", "ωB97M-V": 62.6, "PBE0-D3(BJ)": 70.1, "r²SCAN-D4": 65.1, "ωB97M(2)": 63.9, "CCSD(T)": 59.2}, {"member": "GeMe3(OiPr)", "ωB97M-V": 61.8, "PBE0-D3(BJ)": 69.1, "r²SCAN-D4": 64.7, "ωB97M(2)": 63.6, "CCSD(T)": 59.5}, {"member": "SnMe3(OiPr)", "ωB97M-V": 60.6, "PBE0-D3(BJ)": 68.3, "r²SCAN-D4": 63.8, "ωB97M(2)": 62.3, "CCSD(T)": 58.6}], "agreement": {"margin": 4.0, "all methods": {"on_each_member's_sign": {"agree": 3, "disagree": 0}, "on_each_pair's_order": {"agree": 0, "disagree": 0, "too_close_to_tell": 3}}, "PBE0-D3(BJ) against ωB97M-V": {"on_each_member's_sign": {"agree": 3, "disagree": 0}, "on_each_pair's_order": {"agree": 0, "disagree": 0, "too_close_to_tell": 3}, "mean_difference": 7.5, "mean_absolute_difference_as_percent_of_the_mean_size": 12.2, "mean_absolute_difference_in_changes_between_members_as_percent_of_their_mean_size": null}, "r²SCAN-D4 against ωB97M-V": {"on_each_member's_sign": {"agree": 3, "disagree": 0}, "on_each_pair's_order": {"agree": 0, "disagree": 0, "too_close_to_tell": 3}, "mean_difference": 2.87, "mean_absolute_difference_as_percent_of_the_mean_size": 4.6, "mean_absolute_difference_in_changes_between_members_as_percent_of_their_mean_size": null}, "ωB97M(2) against ωB97M-V": {"on_each_member's_sign": {"agree": 3, "disagree": 0}, "on_each_pair's_order": {"agree": 0, "disagree": 0, "too_close_to_tell": 3}, "mean_difference": 1.6, "mean_absolute_difference_as_percent_of_the_mean_size": 2.6, "mean_absolute_difference_in_changes_between_members_as_percent_of_their_mean_size": null}, "CCSD(T) against ωB97M-V": {"on_each_member's_sign": {"agree": 3, "disagree": 0}, "on_each_pair's_order": {"agree": 0, "disagree": 0, "too_close_to_tell": 3}, "mean_difference": -2.57, "mean_absolute_difference_as_percent_of_the_mean_size": 4.2, "mean_absolute_difference_in_changes_between_members_as_percent_of_their_mean_size": null}}}, {"quantity": "the saddle point's enthalpy over the separate reactants at 298 K, in kJ/mol", "methods_and_checks": ["Single points, in Gaussian bases, on PBE0-D3(BJ) structures, with shared vibrational and spin–orbit terms. CCSD(T) is in a triple-zeta basis, with MP2's correction to quadruple zeta. A member may never have been made. The check that follows covers only the members that are marked as within it. A check on 9 measured activation energies (of β-hydride elimination from alkyls of B, Al and Ga, and of the decay of SiH4, Si2H6 and GeH4) missed its marks, as only 5 gave a saddle in PBE0. With ωB97M-V added for such saddles, 9 of the same cases give one, and ωB97M-V is off by a mean of 10 kJ/mol (6.3%), and most on Si2H6, whose saddle lies under its products. Its changes between like molecules are 83% off, and too few are clear for a verdict."], "members": [{"member": "SiMe3(OiPr)", "ωB97M-V": 258.3, "PBE0-D3(BJ)": 251.9, "r²SCAN-D4": 236.3, "ωB97M(2)": 259.9, "CCSD(T)": 263.0}, {"member": "GeMe3(OiPr)", "ωB97M-V": 259.3, "PBE0-D3(BJ)": 252.7, "r²SCAN-D4": 238.9, "ωB97M(2)": 259.9, "CCSD(T)": 262.3}, {"member": "SnMe3(OiPr)", "ωB97M-V": 255.0, "PBE0-D3(BJ)": 247.8, "r²SCAN-D4": 238.1, "ωB97M(2)": 255.9, "CCSD(T)": 257.4}], "agreement": {"margin": 4.0, "all methods": {"on_each_member's_sign": {"agree": 3, "disagree": 0}, "on_each_pair's_order": {"agree": 0, "disagree": 0, "too_close_to_tell": 3}}, "PBE0-D3(BJ) against ωB97M-V": {"on_each_member's_sign": {"agree": 3, "disagree": 0}, "on_each_pair's_order": {"agree": 1, "disagree": 0, "too_close_to_tell": 2}, "mean_difference": -6.73, "mean_absolute_difference_as_percent_of_the_mean_size": 2.6, "mean_absolute_difference_in_changes_between_members_as_percent_of_their_mean_size": null}, "r²SCAN-D4 against ωB97M-V": {"on_each_member's_sign": {"agree": 3, "disagree": 0}, "on_each_pair's_order": {"agree": 0, "disagree": 0, "too_close_to_tell": 3}, "mean_difference": -19.8, "mean_absolute_difference_as_percent_of_the_mean_size": 7.7, "mean_absolute_difference_in_changes_between_members_as_percent_of_their_mean_size": null}, "ωB97M(2) against ωB97M-V": {"on_each_member's_sign": {"agree": 3, "disagree": 0}, "on_each_pair's_order": {"agree": 0, "disagree": 0, "too_close_to_tell": 3}, "mean_difference": 1.03, "mean_absolute_difference_as_percent_of_the_mean_size": 0.4, "mean_absolute_difference_in_changes_between_members_as_percent_of_their_mean_size": null}, "CCSD(T) against ωB97M-V": {"on_each_member's_sign": {"agree": 3, "disagree": 0}, "on_each_pair's_order": {"agree": 1, "disagree": 0, "too_close_to_tell": 2}, "mean_difference": 3.37, "mean_absolute_difference_as_percent_of_the_mean_size": 1.3, "mean_absolute_difference_in_changes_between_members_as_percent_of_their_mean_size": null}}}]}